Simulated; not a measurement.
{"material": "amorphous SiO₂/largely crystalline HfO₂ with an oxide layer of 75% Ge and 25% Th", "family": "dipole layers between amorphous silica and largely crystalline hafnia", "design": {"dopant": "Ge", "codopant": "Th", "share": 25}, "added_cations_1e14_per_cm2": {"Ge": 5.44, "Th": 1.81}, "method": "Learned potentials made this structure. NEP89 quenched the two films, and PET-MAD relaxed them, and then, with every mass set to 25 u, melted the middle of the stack at 5000 K, held it at 3200 K for 4.5 ps, cooled it to 1400 K in 9 ps and then to 100 K, and relaxed it. r²SCAN at 500 eV (PAW, Γ point, dipole correction) then relaxed it for up to 12 steps, towards 0.12 eV/Å. Atoms tagged 0 stayed where the potentials put them, and those tagged 2 moved as one body. The undoped stacks' and crystalline oxides' values were calculated beforehand in the DFT code, with the same PAW files. A threshold shift is the vacuum step of a blank, which is the same stack with a layer of HfO₂, less this stack's.", "check_against_measurements": "This method missed its check: for six elements, differences between mean shifts were 0.32 V off, where 0.25 was allowed and predicting no change gives 0.44. That supports a large change's direction, and not its size. The other quantities are unchecked. No measured shift was compared for Ge. No measured shift was compared for Th.", "limits": "There is no silicon channel, gate metal or fixed charge, and the layer was put at the interface by hand. The potentials have no explicit long-range electrostatics. PET-MAD's energies favour large dipoles more than r²SCAN's do, so it probably exaggerates differences between layers. The slab's free faces can set its gap. The melt's height is fixed by an assumed volume for each oxide, which the added thickness mostly repeats.", "note": "This is one small glass. Its step scatters from glass to glass by 0.6 to 1.2 V, depending on the layer, so only the mean of many is a prediction. A state's shares are as the DFT code divides it among the atoms, and another division would give other shares.", "zero_of_the_shifts": "The blank only adds HfO₂ to HfO₂, which should shift nothing, yet its vacuum step lies 0.26 ± 0.05 V from that of the stack with no layer, for an unknown cause. So the zero of these shifts is unsure by about that much, and those from the blank were mostly more negative than the measured ones. This layer's mean shift is negative from the blank and positive from the stack with no layer, so the calculation doesn't show which way it moves a threshold.", "threshold_shift_of_all_cells_V": {"mean": -0.106, "standard_error": 0.07, "cells": 124, "mean_from_the_stack_with_no_layer": 0.166}, "r2SCAN": {"vacuum_step_hafnia_less_silica_eV": -0.706, "slab_gap_eV": 3.644, "highest_filled_state_shares": {"O": 0.96, "Si": 0.0, "Hf": 0.04, "Ge": 0.0, "Th": 0.0}, "lowest_empty_state_shares": {"O": 0.6, "Si": 0.04, "Hf": 0.09, "Ge": 0.25, "Th": 0.03}, "threshold_shift_V": -0.068, "largest_force_left_eV_per_angstrom": 0.107, "dopants": {"Ge": {"effective_coordination_number": 4.17, "oxygen_bond_angstrom": 1.784, "share_of_its_oxygens_on_Si": 0.36, "share_of_its_oxygens_on_Hf": 0.55}, "Th": {"effective_coordination_number": 5.17, "oxygen_bond_angstrom": 2.305, "share_of_its_oxygens_on_Si": 0.38, "share_of_its_oxygens_on_Hf": 0.54}}, "Si_O_Si_bridges": 41, "oxygens_on_one_Si": 14, "O_O_bonds": 0}, "structure_from_the_learned_potentials": {"cell_angstrom": [10.5, 10.5, 29.0], "elements": "O O O O O O Si O O O O Si O Si O O O O O O Si Si O O O Si O O Si Si O O Si O O O Si Si O O O Si O Si O Si O O O O O Si Si Si O O Si Si O Si O Si O Si O O O Si O O O Si O O O Hf O O O Hf Hf Hf O O O Hf Hf O O O O O O O O O O O Hf O O Hf O Hf O Hf O O Hf Hf O O Hf O O Hf Hf Hf O O O O O Hf Hf Hf O O O O O O Hf O O O Hf Hf O O Hf Hf O O O O O Ge O O O Ge Ge O O Th O O O O Ge O O Ge Ge O O Th", "tags": "100011010110110101000100011010111101001101001011100110001101101100100010121122221211212212122221111112212112212121122112222121111212211211122212111111111111111111111111", "positions_angstrom": [[9.458, 5.874, 12.224], [0.661, 9.747, 8.015], [6.392, 0.08, 5.75], [7.056, 6.276, 7.64], [6.786, 0.303, 10.28], [6.754, 4.208, 9.497], [3.548, 4.322, 8.262], [1.376, 1.358, 12.112], [1.014, 5.761, 5.392], [1.298, 9.703, 10.526], [2.818, 2.595, 18.028], [2.032, 4.522, 5.691], [3.092, 7.932, 12.106], [6.391, 9.301, 9.789], [0.21, 8.219, 5.897], [8.687, 1.891, 9.205], [8.786, 9.761, 6.74], [3.756, 5.182, 9.631], [6.623, 9.384, 8.164], [3.448, 2.837, 8.909], [7.683, 5.137, 8.571], [4.216, 9.09, 11.766], [4.848, 4.446, 7.293], [6.923, 8.059, 5.815], [3.56, 4.6, 5.039], [10.177, 6.581, 9.412], [3.192, 2.387, 13.681], [0.083, 6.417, 7.803], [1.49, 0.055, 9.178], [8.781, 2.547, 7.764], [8.32, 8.267, 16.754], [3.867, 5.234, 12.364], [2.671, 1.001, 13.059], [3.786, 0.069, 12.317], [0.452, 0.403, 5.637], [2.462, 3.421, 11.121], [10.4, 6.648, 6.193], [6.131, 1.59, 6.317], [0.734, 5.768, 10.356], [9.284, 0.13, 10.966], [1.228, 3.154, 5.242], [0.182, 4.988, 11.718], [7.602, 1.926, 6.877], [0.953, 1.858, 6.203], [9.944, 8.052, 10.147], [5.069, 4.354, 5.686], [8.716, 5.892, 9.566], [7.2, 8.182, 10.616], [7.594, 2.441, 11.425], [2.431, 1.623, 6.812], [10.278, 2.245, 7.257], [1.168, 2.457, 10.934], [8.102, 1.18, 10.513], [3.51, 1.493, 8.005], [5.62, 2.829, 5.366], [5.017, 1.381, 7.471], [7.376, 9.215, 15.771], [6.637, 3.715, 11.058], [8.871, 6.285, 5.707], [3.814, 4.282, 10.999], [1.037, 1.591, 9.562], [7.275, 6.494, 6.048], [5.068, 3.281, 11.153], [10.306, 9.35, 11.063], [2.263, 4.556, 7.303], [8.531, 4.134, 7.632], [4.815, 9.158, 10.267], [10.399, 9.663, 6.569], [6.222, 5.468, 5.293], [3.064, 0.186, 8.814], [10.376, 9.098, 12.693], [7.186, 9.444, 6.629], [0.061, 9.361, 15.542], [4.029, 10.139, 23.949], [2.21, 9.244, 19.756], [9.32, 5.307, 19.757], [9.266, 2.492, 21.947], [7.526, 7.699, 23.903], [7.531, 10.141, 23.951], [5.777, 3.74, 23.531], [6.174, 3.006, 19.914], [7.528, 1.081, 22.426], [6.709, 5.704, 16.85], [7.406, 1.123, 20.3], [4.027, 2.446, 23.898], [2.221, 6.534, 16.369], [4.032, 6.326, 22.425], [9.278, 10.462, 22.137], [7.522, 3.172, 15.952], [4.026, 4.889, 23.957], [0.587, 1.089, 20.254], [2.272, 2.486, 21.946], [0.532, 4.886, 23.961], [9.274, 7.74, 21.945], [5.78, 10.463, 22.134], [5.779, 8.859, 15.905], [9.258, 5.721, 17.884], [5.902, 1.697, 18.383], [2.332, 0.589, 19.372], [7.553, 6.144, 20.27], [5.187, 4.165, 18.704], [5.781, 8.991, 23.523], [5.774, 2.489, 21.943], [4.613, 2.716, 17.125], [7.527, 4.891, 23.961], [9.345, 1.96, 19.718], [6.839, 5.0, 11.986], [0.522, 2.444, 23.901], [9.276, 3.741, 23.535], [5.772, 10.462, 19.568], [5.78, 5.21, 22.141], [4.3, 9.964, 18.199], [7.528, 6.329, 22.431], [3.92, 6.614, 20.146], [10.096, 3.458, 16.45], [2.282, 8.988, 23.524], [0.532, 6.323, 22.428], [1.223, 3.802, 17.675], [0.033, 3.624, 19.332], [2.288, 7.735, 21.939], [7.521, 2.448, 23.904], [4.036, 7.697, 23.897], [9.28, 5.214, 22.149], [8.846, 1.729, 16.061], [4.028, 1.077, 22.423], [2.096, 7.301, 19.68], [0.432, 6.399, 20.326], [9.252, 1.273, 17.942], [8.545, 6.171, 14.793], [0.537, 7.694, 23.895], [3.119, 6.357, 14.486], [2.28, 5.208, 22.138], [9.279, 8.992, 23.529], [4.144, 1.025, 20.31], [6.508, 8.739, 19.163], [0.53, 10.135, 23.954], [2.719, 4.288, 14.019], [8.534, 4.849, 16.266], [4.266, 6.597, 16.945], [2.276, 10.46, 22.135], [0.527, 1.076, 22.428], [2.278, 3.74, 23.531], [1.437, 7.969, 17.707], [5.781, 7.738, 21.939], [5.358, 8.29, 12.723], [1.995, 4.504, 15.878], [4.627, 4.099, 15.608], [0.187, 10.302, 13.963], [8.004, 3.617, 19.664], [7.494, 0.274, 15.979], [1.926, 5.592, 18.196], [1.455, 9.417, 16.701], [9.382, 7.656, 15.437], [5.663, 6.34, 14.18], [1.528, 0.411, 17.496], [5.84, 6.697, 18.941], [4.462, 1.058, 16.008], [9.718, 1.162, 14.315], [3.003, 8.937, 15.919], [1.901, 0.094, 14.176], [4.443, 9.882, 16.45], [8.167, 8.69, 14.367], [10.404, 3.442, 11.167], [4.168, 6.912, 13.159], [5.308, 5.727, 15.795], [0.412, 6.848, 15.55], [1.161, 4.78, 12.999], [7.611, 6.966, 12.485]]}, "structure_after_r2SCAN": {"cell_angstrom": [10.5, 10.5, 29.0], "elements": "O O O O O O Si O O O O Si O Si O O O O O O Si Si O O O Si O O Si Si O O Si O O O Si Si O O O Si O Si O Si O O O O O Si Si Si O O Si Si O Si O Si O Si O O O Si O O O Si O O O Hf O O O Hf Hf Hf O O O Hf Hf O O O O O O O O O O O Hf O O Hf O Hf O Hf O O Hf Hf O O Hf O O Hf Hf Hf O O O O O Hf Hf Hf O O O O O O Hf O O O Hf Hf O O Hf Hf O O O O O Ge O O O Ge Ge O O Th O O O O Ge O O Ge Ge O O Th", "tags": "100011010110110101000100011010111101001101001011100110001101101100100010121122221211212212122221111112212112212121122112222121111212211211122212111111111111111111111111", "positions_angstrom": [[9.393, 5.855, 12.19], [0.661, 9.747, 8.015], [6.392, 0.08, 5.75], [7.056, 6.276, 7.64], [6.735, 0.266, 10.29], [6.738, 4.205, 9.483], [3.548, 4.322, 8.262], [1.237, 1.322, 12.103], [1.014, 5.761, 5.392], [1.26, 9.673, 10.526], [2.668, 2.368, 17.869], [2.032, 4.522, 5.691], [2.996, 7.802, 12.041], [6.341, 9.268, 9.784], [0.21, 8.219, 5.897], [8.653, 1.862, 9.188], [8.786, 9.761, 6.74], [3.725, 5.163, 9.642], [6.623, 9.384, 8.164], [3.448, 2.837, 8.909], [7.683, 5.137, 8.571], [4.111, 8.981, 11.728], [4.848, 4.446, 7.293], [6.923, 8.059, 5.815], [3.56, 4.6, 5.039], [10.165, 6.572, 9.4], [3.077, 2.22, 13.686], [0.083, 6.417, 7.803], [1.486, 0.035, 9.185], [8.781, 2.547, 7.764], [8.115, 8.03, 16.717], [3.807, 5.126, 12.349], [2.508, 0.868, 13.042], [3.619, -0.063, 12.286], [0.452, 0.403, 5.637], [2.426, 3.34, 11.124], [10.4, 6.648, 6.193], [6.131, 1.59, 6.317], [0.711, 5.773, 10.358], [9.246, 0.102, 10.926], [1.228, 3.154, 5.242], [0.112, 4.966, 11.688], [7.602, 1.926, 6.877], [0.953, 1.858, 6.203], [9.904, 8.057, 10.051], [5.069, 4.354, 5.686], [8.712, 5.874, 9.564], [7.143, 8.139, 10.595], [7.559, 2.405, 11.405], [2.431, 1.623, 6.812], [10.278, 2.245, 7.257], [1.1, 2.425, 10.922], [8.058, 1.146, 10.49], [3.51, 1.493, 8.005], [5.62, 2.829, 5.366], [5.017, 1.381, 7.471], [7.158, 8.969, 15.741], [6.591, 3.666, 11.031], [8.871, 6.285, 5.707], [3.772, 4.205, 10.976], [1.016, 1.564, 9.547], [7.275, 6.494, 6.048], [5.032, 3.207, 11.093], [10.247, 9.312, 11.017], [2.263, 4.556, 7.303], [8.531, 4.134, 7.632], [4.757, 9.1, 10.244], [10.399, 9.663, 6.569], [6.222, 5.468, 5.293], [3.064, 0.186, 8.814], [10.232, 8.981, 12.628], [7.186, 9.444, 6.629], [-0.144, 9.171, 15.508], [3.817, 9.759, 23.886], [2.056, 8.919, 19.695], [9.121, 4.962, 19.692], [9.053, 2.112, 21.885], [7.313, 7.319, 23.841], [7.319, 9.762, 23.889], [5.564, 3.36, 23.469], [5.976, 2.673, 19.86], [7.316, 0.702, 22.364], [6.499, 5.493, 16.796], [7.201, 0.788, 20.224], [3.815, 2.066, 23.836], [2.008, 6.314, 16.31], [3.819, 5.946, 22.363], [9.066, 10.082, 22.075], [7.238, 2.928, 16.003], [3.814, 4.51, 23.894], [0.367, 0.722, 20.197], [2.059, 2.106, 21.884], [0.319, 4.506, 23.898], [9.061, 7.36, 21.883], [5.568, 10.083, 22.072], [5.561, 8.611, 15.85], [9.029, 5.424, 17.834], [5.696, 1.411, 18.307], [2.139, 0.262, 19.34], [7.352, 5.788, 20.222], [5.041, 3.875, 18.644], [5.569, 8.611, 23.461], [5.562, 2.11, 21.881], [4.479, 2.477, 17.013], [7.314, 4.511, 23.898], [9.157, 1.625, 19.65], [6.759, 4.921, 11.995], [0.309, 2.064, 23.839], [9.063, 3.361, 23.473], [5.566, 10.16, 19.485], [5.568, 4.83, 22.079], [4.063, 9.749, 18.116], [7.316, 5.95, 22.369], [3.682, 6.254, 20.087], [9.867, 3.203, 16.353], [2.07, 8.608, 23.461], [0.32, 5.944, 22.366], [1.039, 3.528, 17.561], [-0.165, 3.289, 19.218], [2.075, 7.355, 21.877], [7.309, 2.068, 23.841], [3.823, 7.317, 23.834], [9.068, 4.834, 22.086], [8.589, 1.496, 16.015], [3.816, 0.697, 22.361], [1.874, 6.972, 19.632], [0.225, 6.045, 20.269], [9.035, 0.987, 17.86], [8.357, 5.947, 14.752], [0.325, 7.314, 23.833], [2.971, 6.215, 14.452], [2.068, 4.828, 22.076], [9.067, 8.613, 23.466], [3.95, 0.702, 20.259], [6.228, 8.424, 19.091], [0.317, 9.755, 23.892], [2.619, 4.128, 13.966], [8.302, 4.601, 16.206], [4.047, 6.378, 16.936], [2.064, 10.08, 22.072], [0.315, 0.696, 22.366], [2.065, 3.36, 23.469], [1.199, 7.71, 17.657], [5.569, 7.359, 21.877], [5.242, 8.187, 12.693], [1.768, 4.301, 15.77], [4.428, 3.943, 15.53], [0.002, 10.127, 13.953], [7.808, 3.276, 19.636], [7.256, 0.027, 15.94], [1.692, 5.318, 18.113], [1.238, 9.175, 16.678], [9.186, 7.427, 15.41], [5.503, 6.242, 14.172], [1.311, 0.164, 17.483], [5.62, 6.341, 18.922], [4.284, 0.818, 15.906], [9.488, 0.961, 14.266], [2.773, 8.716, 15.862], [1.708, -0.043, 14.134], [4.224, 9.651, 16.378], [7.98, 8.481, 14.336], [10.348, 3.436, 11.078], [4.039, 6.798, 13.14], [5.099, 5.575, 15.747], [0.232, 6.664, 15.451], [1.076, 4.684, 12.953], [7.504, 6.898, 12.47]]}, "run_times": ["melt and quench of 2 cells with the learned potential PET-MAD, 64 runs (168 atoms): 2,076 to 5,942 s each on 4 vCPUs (AMD EPYC, Intel Xeon).", "r²SCAN relaxation, 127 runs (168 atoms): 163 to 1,431 s each on 16 vCPUs (AMD EPYC, Intel Xeon).", "HSE06 single point, 4 runs (168 atoms): 518 to 877 s each on 16 vCPUs (AMD EPYC, Intel Xeon)."]}